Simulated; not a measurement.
{"formula": "C2H6FeO6", "space_group": "P2_1/c", "property": "altermagnetism and spin splitting", "method": {"name": "r²SCAN+U+rVV10 (U = 2.5 eV on Fe)", "program": "dft", "known_error": "Its classing of a given order agreed with a second analysis for all 137 antiferromagnets in our tests, and r²SCAN overstated the largest splitting by 40% in the one metal that we set against photoemission (Yang et al., arXiv:2405.12575)."}, "notes": ["These values belong to the calculated collinear order, which may well not be the real one, and another order would have others.", "The splittings leave out spin–orbit coupling, and are between each band and the same band of the other spin at its k-point. A mean splitting is over a mesh of 251 k-points that is skewed to keep off the planes where symmetry allows no splitting. Bands are paired in order of energy, which understates a splitting where they cross.", "The remaining notes are on the crystal's structure and ground state.", "In our tests on oxides, the gap in r²SCAN with a U missed measured ones by 0.5 eV on average, and was about as often too wide as too narrow.", "r²SCAN+U+rVV10 can choose the wrong magnetic order, or give one to a crystal that really has none."], "caution": "Some of these results are doubtful; see the notes after them.", "values": {"is_altermagnet": true, "largest_spin_moment_within_a_sphere_μB": 3.49, "wave_type": "d", "mean_splitting_in_the_top_1_eV_of_filled_states_eV": 0.001, "mean_splitting_in_the_bottom_1_eV_of_empty_states_eV": 0.021, "largest_splitting_in_those_filled_states_eV": 0.004, "is_clearly_below_other_sorts_of_order": false, "best_other_order_less_best_altermagnet_meV_per_magnetic_atom": 0.1}, "structure": {"cell": {"a": 8.694, "b": 6.988, "c": 9.36, "beta": 97.47}, "sites": [["Fe", "2a", 0, 0, 0], ["Fe", "2d", 0.5, 0, 0.5], ["H", "4e", 0.0396, 0.1486, 0.2765], ["H", "4e", 0.1658, 0.0423, 0.6221], ["H", "4e", 0.2057, 0.0972, 0.2328], ["H", "4e", 0.2623, 0.6224, 0.4491], ["H", "4e", 0.293, 0.0977, 0.9786], ["H", "4e", 0.4101, 0.7458, 0.7449], ["C", "4e", 0.1678, 0.6002, 0.0724], ["C", "4e", 0.4748, 0.2003, 0.2113], ["O", "4e", 0.0576, 0.7123, 0.0875], ["O", "4e", 0.0965, 0.1172, 0.1947], ["O", "4e", 0.2232, 0.007, 0.9229], ["O", "4e", 0.2805, 0.6411, 0.0053], ["O", "4e", 0.4056, 0.0906, 0.2875], ["O", "4e", 0.4189, 0.2469, 0.5861]], "relaxed_in": "r²SCAN+U+rVV10 (U = 2.5 eV on Fe)", "starting_structure": "a calculated one from the Materials Project"}, "ground_state": {"method": "r²SCAN+U+rVV10", "program": "dft", "energy_above_hull_meV_per_atom": 84, "magnetic_order": "antiferromagnetic"}, "notes_on_the_results": {"notes": ["In the calculated order, spins are parallel out to 5.58 Å, and opposed in all of the Fe1–Fe1 pairs at 5.84 Å and in all of the Fe2–Fe2 pairs at 5.84 Å. An element's sites are numbered as they come in the structure. The real crystal's pattern can be another.", "It is an altermagnet, of d-wave type. No translation or inversion takes one spin's atoms to the other's, but a twofold screw rotation does. So the two spins' bands are split, with a sign that changes across two surfaces through Γ. Of the orders that were searched, the best that isn't an altermagnet lies within 0.5 meV per Fe of it, which is too close to rank. That compares the best order of each sort on the structure and k-points of the search's rougher runs, and so leaves out what each gains by relaxing. An order that alternates from cell to cell is no altermagnet. For each of the 7 distinct ways to double the cell, the one that is most like this order was also run, with no atom moved from this order's own relaxed structure. The lowest of those, which alternates across the (100) planes, lies within 0.5 meV per Fe of it, which is too close to rank. The energy that is given for the best other order counts the lowest of the doubled cells too."]}, "run_times": {"this_property": ["r²SCAN+U+rVV10 single point with band energies (60 atoms, 72 k-points, bands at 125 k-points, spin-polarised): 2.0 min on 16 vCPUs (AMD EPYC).", "r²SCAN+U+rVV10 single point, 8 runs (spin-polarised): from 51 s (60 atoms, 64 k-points) to 2.0 min (120 atoms, 32 k-points) on 16 vCPUs (AMD EPYC), summing to 13 min.", "Together these used 4.0 vCPU-hours."]}}